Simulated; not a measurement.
{"formula": "Sc6IrSn2", "space_group": "P-62m", "property": "Mössbauer parameters", "of": {"nucleus": "119Sn"}, "method": {"name": "r²SCAN", "program": "dft", "known_error": "In our tests its isomer shifts missed 27 measured ones by 0.12 mm/s on average, and its splittings were typically a quarter off, and too large for tin(II)."}, "notes": ["The parameters are for atoms at rest. Velocities are for the γ ray of 23.87 keV. The splitting has the sign of eQVzz, for the excited level's tabulated quadrupole moment Q of −132 mb (Stone, IAEA, INDC(NDS)-0833, 2021).", "The hyperfine field rests on the calculated magnetic order, leaves out its orbital and dipolar parts, and isn't given as a value. At Sb in Pd₂MnSb it was 15% too large (Phys. Rev. C 13, OSTI 7362589).", "The isomer shift is against CaSnO₃ or SnO₂, from the density at the nucleus by a straight line that is fitted to the measured shifts of 27 sites. How well it ranks similar crystals hasn't been tested.", "Spin–orbit coupling is left out, which can move the gradients at and beside Ir and Sn. In our tests it moved some heavy elements' by next to nothing, and Bi's in Bi₂Se₃ by over half.", "The gradients are those of the magnetic state, whose order, uneven filling of the orbitals or slight distortion can give a site a gradient or an asymmetry that the structure's symmetry forbids."], "caution": "The crystal's structure or ground state is in some doubt; see the notes after the results.", "values": {"sites": {"Sn": {"isomer_shift_mm_per_s": 1.78, "quadrupole_splitting_mm_per_s": -0.89, "Vzz_1e21_V_per_m2": 10.7, "asymmetry": 0, "Vzz_axis": "along c", "contact_hyperfine_field_T": null}}}, "structure": {"cell": {"a": 7.821, "c": 3.836}, "sites": [["Sc", "3f", 0.392, 0, 0], ["Sc", "3g", 0.7588, 0, 0.5], ["Ir", "1a", 0, 0, 0], ["Sn", "2d", "1/3", "2/3", 0.5]], "relaxed_in": "r²SCAN", "starting_structure": "a calculated one from the Alexandria database"}, "ground_state": {"method": "r²SCAN", "program": "dft", "energy_above_hull_meV_per_atom": 37, "magnetic_order": "ferromagnetic"}, "notes_on_the_results": {"notes": ["At Sn the calculation gives a contact hyperfine field of −5.8 T, counted as positive along the crystal's net spin moment.", "By Löwdin's projections, Sn's valence shell holds 1.45 s and 3.55 p electrons, of which the p orbital along the axis of Vzz holds 1.09 electrons, and the two across it 1.23 each on average. These counts move charge from anions to cations, so they compare only between sites with like neighbours, and to about 0.03 electron. In our tests an imbalance of under 0.2 electron followed the gradient poorly. In a few test crystals an s electron was worth about +3.6 mm/s of shift, and a p electron −0.4.", "The remaining notes are on the crystal's structure and ground state.", "DFT often gives a metal weak moments that the real one lacks, so this one's may not be real."]}, "run_times": {"this_property": ["r²SCAN single point with electric field gradients, 2 runs (9 atoms, spin-polarised): 48 s (1,088 k-points) and 90 s (2,541 k-points) on 16 vCPUs (AMD EPYC).", "r²SCAN single point (9 atoms, 624 k-points, spin-polarised): 2.2 min on 4 vCPUs (AMD EPYC).", "Together these used 46 vCPU-minutes."]}}